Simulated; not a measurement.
{"film": "RuAl", "face": "RuAl(100)", "precursor": "RuCl4", "co_reactants": ["AlH(CH3)2"], "about": "A calculated cycle of thermal atomic layer deposition (ALD), in growth on one face of the film itself, so it says nothing of nucleation on another material. Its values are calculated, and use a measurement only where they say so. The precursor and the process may never have been tried, and volatility wasn't calculated. * marks an adsorbed species, (g) a gas and (s) a solid. Formulas show which atoms are joined, and no multiple bonds.", "caveat": "In rev-vdW-DF2's tests of this slab with Cl, CO and an adatom, a finer k-mesh than the energies' moved an energy of adsorption by up to 0.02 eV (0.9%), a wider cell (where the site was the same) by 0.02 eV (0.9%), and more held layers by 0.02 eV (1.2%), where the percentages are of those energies' mean size.", "series": ["Thermal ALD on RuAl(100) with AlH(CH3)2, in which the metal's precursor changes", "Thermal ALD on RuAl(100) from RuCl4, in which the co-reactant changes", "Thermal ALD from RuCl4 and AlH(CH3)2, in which the film or its face changes"], "conditions": "RuCl4 at 10 Pa for 2 s, then AlH(CH3)2 at 100 Pa for 10 s, each followed by 5 s in vacuum. Single RuCl4 units are in equilibrium with larger molecules, which are taken to land as such units with no barrier. Single AlH(CH3)2 units are in equilibrium with larger molecules, which are taken to land as such units with no barrier.", "method": {"slab": "The slab was cut from the crystal at rev-vdW-DF2's lattice (a = 2.993 Å), and is 8.8 Å thick, with its lowest 57% of atoms held and Al outermost. In rev-vdW-DF2 it had the lowest surface energy of 8 endings of 5 low-index faces that aren't polar, each in its smallest cell, at chemical potentials midway between those of the film's equilibria with its two neighbouring solids.", "dft": "Plane-wave PAW DFT in our DFT code. Each adsorbed fragment and each step was calculated alone on a slab about 11 to 14 Å wide. Learned potentials proposed poses and paths, and rev-vdW-DF2 gave the structures and the adsorbates' harmonic vibrations. r²SCAN+rVV10, optB88-vdW and RPBE are single points on those. optB88-vdW is close kin to rev-vdW-DF2, so their agreement shows little. RPBE has no dispersion, and can leave a molecule unbound on those structures, which acts as a false barrier to its landing, so its kinetics means little for bulky precursors.", "network": "The steps were listed by rule: the loss of each ligand, the scissions of small fragments, chosen transfers of H and of ligands, and the ways to volatile products. A step outside that list may be faster. A metal complex or silane that any of our cycles doses is taken only in the pose in which it lands, even where a step makes it on the face. Some have a form that is lower by 0.2 to about 2 eV, so such a step can be far too slow. No step here joins C* to C2*, which can matter. The co-reactant by itself runs on all this cycle's steps, which depend on the precursor's ligands, so its own deposit, and whether growth counts as self-limited, can differ greatly between cycles on one face.", "rates": "Harmonic transition-state theory, on the adsorbates' own modes less a saddle's lowest, with those under 50 cm⁻¹ raised to that, and ideal gases with their full entropy. There's no tunnelling, and equivalent paths count once. Diffusion and a molecule's landing in its adsorbed state are assumed to have no barrier. An atom joins or leaves a solid, with no barrier, as a bare adatom. On a flat face a lone one usually lies well above the solid, so the last ligand may leave more easily at a real step or island. A metal atom can also do so with one of the face's O, as at a kink, and in a further run with one halogen. Either can give etching, which may or may not be real. Where DFT's layers of a compound film's own elements, or of Al or Zn, gather into islands, atoms also pass straight between those and the solids, which can speed etching as well as growth, though a step's values are a lone adatom's. Other atoms first have to leave theirs.", "simulation": "Our own mean-field rate equations, with 15 sites a nm² and nothing fitted to measurements, ran from the clean face for up to 100 cycles. Residues can go on building up for thousands, so even a growth that isn't marked as still changing may later fall, or stop. By-products never return, one with a metal, Si or B but no C or H leaves no faster than its vapour pressure in that functional allows (where it isn't also a reactant, and the calculated solids and 100 Pa of O2 can make it up; RPBE's is often many powers of ten above the others', and can give false etching), and the face keeps its structure. In a cycle, residues stay on top and block the face, and a solid that their chemical potentials favour is only noted. The precursor was also run by itself, on the steps that all its cycles on this face share, and once more with its metal's carbides, nitrides, oxides and phosphides free to grow and one atomic layer of the film within reach. Any carbon of its own can also become graphite, with no barrier, in a third such run, and in no other. In those three its own O, and its N except on a nitride, are crowded as its other fragments are. No other solid has a surface of its own, so the model can miss the growth of an oxide that ends a real window. The cycles ended sooner only where they repeated exactly, or were very slow to integrate. Any others are marked as still changing if their deposit varied by over 5% plus 0.005 atoms a nm² in the last 30, unless they swing. A swing's mean can depend on the time steps. The metal and each calculated compound of the film's two elements can grow, with no barrier to nucleation or to mixing, though a bare metal atom reaches a compound only through its pure solid, and one atomic layer of the earlier film can react in each cycle, or in the whole of a reactant's run by itself. Many windows rest on that depth. Bare foreign adatoms that are under 1e-20 a site name no solid, unless the face also holds islands of them, or bare carbon chains. A gas whose solids weren't calculated is assumed to have another halide's vapour pressure: RuCl3 takes RuI3's. In rev-vdW-DF2 at 300 °C, 37 pairs of one metal's like chlorides, bromides and iodides, of which at least one was under 100 Pa, differed by a mean 0.8 powers of ten (6% of the free energy of vaporisation), and Mo's and Rh's fluorides by up to 4.", "crowding": "A fragment's binding weakens as in DFT's layers of it, or of one with the same two or more atoms other than H, and steeply beyond the densest, which a small cell can make too sharp for a large ligand. Any other, and NH3, is raised by the layer's spreading pressure times its van der Waals footprint, and if it's volatile by at most its binding. Any attraction in DFT's layers is left out, unless single atoms gather into islands. A gas with a calculated vapour pressure counts as volatile above 1e-4 Pa, a sharp switch that can itself start or stop the growth. Only this cycle's own layers lend their curves, so another cycle on this face may crowd the same fragment differently. A molecule that may lie on top of the layer takes almost no room, so one that evaporates slowly can pile up past a layer. A metal complex's saddle is raised as its reactants are, and any other by the mean of its two sides. There are no hydrogen bonds between unlike species, so NH3 and H2O are hindered too much. In 5678 of our rev-vdW-DF2 calculations of a fragment or a saddle in a layer of another, made after this rule was chosen, the mean rise was 0.52 eV, and 0.80 eV by this rule, whose mean error was 0.50 eV (77% of the rises' mean size). 40% of those layers were of O, CO, Cl or F, and 75% on pure metals. A full layer can jam, since a step's products need their whole size in it, which can give a false lack of growth. Growth can be very sensitive to those sizes: making one residue 7% smaller cut one cycle's a hundredfold, and giving fragments that differ only in H their own sizes, in place of one, moved some onsets by over 200 K, in several functionals alike. The model also assumes that H crowds only H, that bare metal atoms crowd only each other, that a co-reactant's own O, N, halogen, Si, B, Al or Zn species crowd only each other (but for O beside a halide or oxide precursor), and that all the rest crowd each other. In DFT's layers those groups do crowd each other. The assumption stands in for a real layer's defects and for reactions on top of it, so the groups' amounts can add up to more than a real face holds. One further run has a single group."}, "checks_against_measurements": ["This model missed our pass mark against published processes (70% of each outcome right, and temperatures within 50 K, better than guessing their median and 75% in order). So did an earlier version, whose cases guided its changes. It ran at its own doses, on flat faces, and is fitted to no case, but wasn't built blind to any. Growth counted, self-limited or not, at any temperature that the paper tried, unless one foreign solid stayed favoured. The figures are rev-vdW-DF2's. Its new cases are too few for a pass. Of 6 processes that grew the metal, it grew it in 3, but all of those are just old cases with one more dose. In 6 that grew an oxide or a nitride, it grew no metal, but nothing else either. For 7 precursors, its temperatures of decomposition were a mean 219 K from the published ones (42% of the absolute temperature; +162 K with its sign), or 120 K (23%; +40 K) if their carbon can become graphite, against 85 K for guessing their median. Many of the published ones are only upper bounds, and one is disputed. On the old cases, which are no test of the changes, it grew the metal in 19 of the 24 that did (RPBE in 4, and rev-vdW-DF2 in 2 if every adsorbate crowds every other), and wrongly in 3 of the 11 that didn't. It was off by 78 K (16%; +58 K) in 18 lowest reported temperatures of growth, against 47 K for guessing, and by 267 K (50%; +255 K) in 8 of decomposition, or 126 K (24%; +37 K) with graphite, against 86 K. Temperatures outside 50 to 650 °C count as those ends, and without graphite 9 of the 15 precursors didn't decompose below 650 °C. Most of the processes that grew the metal burn the ligands of Ru, Rh or Ir, and none confirms the model's growth from a chloride, or of a silicide or an aluminide.", "Against the tabulated enthalpies of 26 whole reactions of 12 precursors (halides, carbonyls and RuO₄), for each molecule of precursor, the mean absolute error was 1.57 eV (47% of the mean size) in rev-vdW-DF2, 1.59 (47%) in r²SCAN+rVV10, 1.94 (57%) in optB88-vdW and 1.76 (52%) in RPBE. Every one was too far uphill in every method, so the methods' spread doesn't show this error. VASP repeated three of them in all but RPBE, and was a further 0.05 to 0.36 eV uphill (2% to 13% of the error). In rev-vdW-DF2, 93 differences between them of over 0.3 eV (5.1 on average) were 15% off, and 95% had the right sign. So rev-vdW-DF2 missed our pass mark (0.5 eV and 15%). For 3 that burn two precursors' ligands, the mean absolute error was 5.53 eV (8.9% of the mean size) in rev-vdW-DF2, 4.46 (7.1%) in r²SCAN+rVV10, 5.67 (9.1%) in optB88-vdW and 4.88 (7.8%) in RPBE. So rev-vdW-DF2 missed our pass mark (the same).", "Against 15 barriers of small molecules on Ru, Rh, Ir and NiAl, derived from measurements (three are those of functionals that match molecular beams, one of them RPBE), the mean absolute error was 0.41 eV (46% of the mean size) in rev-vdW-DF2, 0.50 (55%) in r²SCAN+rVV10, 0.35 (39%) in optB88-vdW and 0.16 (18%) in RPBE. On average rev-vdW-DF2 put the 7 from the gas 0.56 eV (77%) too low, the 5 splittings on the surface 0.29 eV (31%) too low and the 3 recombinations 0.28 eV (22%) too high. In rev-vdW-DF2, 29 differences between them of over 0.2 eV (0.87 on average) were 58% off, and 86% had the right sign. So rev-vdW-DF2 missed our pass mark (0.2 eV and 25%, with differences under 50% off and 85% right in sign). RPBE met it. Trends between faces are barely tested. No measured case had a halogen, a precursor or a large ligand, or was on Mo or a silicide.", "Against 9 binding energies of H, O and small molecules on Ru, Rh and Ir, derived from measurements, the mean absolute error was 0.33 eV (29% of the mean size) in rev-vdW-DF2, 0.49 (43%) in r²SCAN+rVV10, 0.33 (29%) in optB88-vdW and 0.29 (25%) in RPBE. In rev-vdW-DF2, all of them were too strong. RPBE's error is mostly that of NH₃ and two alkanes, which it binds too weakly or not at all. In rev-vdW-DF2, 7 differences between them of over 0.2 eV (0.61 on average) were 25% off, and 100% had the right sign. So rev-vdW-DF2 missed our pass mark (0.2 eV and 25%, with differences under 50% off and 85% right in sign). Trends between faces are barely tested. No measured case had a halogen, a precursor or a large ligand, or was on Mo or a compound."], "this_network": {"fragments": 49, "steps": {"with a saddle": 73, "with no saddle on their lowest proposed path": 3, "with an estimated top": 3, "dropped, since a fragment of theirs falls apart by itself": 1, "left out for want of a value": 1}, "layers": 11, "left_out": ["RuCl* + H* → Ru* + HCl*"]}, "how_steps_are_given": "All are for the bare face, and count from reactants that lie apart, so crowding changes them. A rate is the constant times each reactant's coverage, and a landing's is for one site at its dose's pressure. The lists of fastest steps rank only scissions, chosen transfers and desorption, and not additions or most other reverse steps, which may be faster.", "cycle": {"simulation": "rev-vdW-DF2's at 150 °C", "outcome": "self-limited growth, off the film's composition", "its last cycle's balance for each Ru atom, to two figures, without traces but with side reactions, which an endless supply of gas can make huge": "0.3 [RuCl4]2(g) + 0.39 RuCl4(g) + 1.4 [AlH(CH3)2]2(g) + 0.24 AlH(CH3)2(g) → 0.99 Ru(s) + 2.8 Al(CH3)2Cl(g) + 0.12 Al(CH3)Cl2(g) + 0.068 AlH(CH3)Cl(g) + 0.087 Cl2(g) + 1.1 H2(g) + 0.3 CH3(g) + 0.62 HCl(g)", "route": "One closed route along that cycle's net flows, for one unit of Ru. Others run beside it, so its net reaction needn't be the balance.", "net": {"reaction": "1/2 [RuCl4]2(g) + 2 [AlH(CH3)2]2(g) → Ru(s) + 4 Al(CH3)2Cl(g) + 2 H2(g)", "electronic energy, and free energy at 200, 300 and 400 °C with each gas at 1 bar, in eV": {"rev-vdW-DF2": [-4.86, -7.55, -8.07, -8.59], "r²SCAN+rVV10": [-4.65, -7.34, -7.86, -8.38], "optB88-vdW": [-4.67, -7.36, -7.88, -8.4], "RPBE": [-5.13, -7.83, -8.35, -8.87]}, "by_other_methods": {"about": "Enthalpy at 298 K, partly from measurement. The gases and the solid's free atoms are in each method, in Gaussians, with rev-vdW-DF2's vibrations. The atoms condense by their elements' measured enthalpies of sublimation (CRC Handbook, 2000), and a compound forms from its elements in rev-vdW-DF2. It has no spin–orbit coupling, whose lowering of a heavy atom would put deposition further downhill. No rate or simulation uses it. Against the tabulated enthalpies of 12 reductions of gaseous halides and oxides by H₂, the mean absolute error was 0.46 eV (20% of the mean size) in ωB97M-V, 0.55 (23%) in ωB97M(2) and 0.35 (15%) in CCSD(T). So ωB97M-V missed our pass mark (0.5 eV and 15%). On the 26 reactions by which the slabs' methods were checked, the mean absolute error was 0.72 eV (21% of the mean size) in ωB97M-V, 0.85 (25%) in ωB97M(2) and 0.32 (9.4%) in CCSD(T). On the 3 that burn ligands, the mean absolute error was 1.68 eV (2.7% of the mean size) in ωB97M-V, 1.68 (2.7%) in ωB97M(2) and 0.32 (2.1%) in CCSD(T) (on the 1 that gave a value). No scored case had Rh or Ir.", "enthalpy_at_25_°C_eV": {"ωB97M-V": -6.27, "ωB97M(2)": -5.72}}}, "doses": [{"dose": "RuCl4", "sum": "1/2 [RuCl4]2(g) → RuCl4*", "steps": [{"step": "[RuCl4]2(g) → 2 RuCl4*", "times": "1/2", "rev-vdW-DF2": [-12.57, 0.0, 2.1, 0.2, -1.2], "r²SCAN+rVV10": [-12.78, 0.0, 3.4, 1.9, 0.3], "optB88-vdW": [-12.77, 0.0, 2.2, 0.3, -1.1], "RPBE": [-10.73, 0.0, -6.8, -7.2, -7.4]}]}, {"dose": "AlH(CH3)2", "sum": "2 [AlH(CH3)2]2(g) + RuCl4* → Ru(s) + 4 Al(CH3)2Cl(g) + 2 H2(g)", "steps": [{"step": "[AlH(CH3)2]2(g) → 2 AlH(CH3)2*", "times": "2", "rev-vdW-DF2": [-2.43, 0.0, 4.8, 4.4, 2.9], "r²SCAN+rVV10": [-2.72, 0.0, 4.9, 4.8, 4.2], "optB88-vdW": [-2.37, 0.0, 4.8, 4.5, 3.1], "RPBE": [-1.2, 0.0, 4.7, 3.1, 1.5]}, {"step": "RuCl4* → RuCl3* + Cl*", "rev-vdW-DF2": [-0.22, 0.53, 7.6, 8.6, 9.2], "r²SCAN+rVV10": [0.02, 0.57, 7.1, 8.2, 8.9], "optB88-vdW": [-0.29, 0.47, 8.2, 9.1, 9.7], "RPBE": [-0.48, 0.47, 8.2, 9.0, 9.7], "bonds_at_the_saddle": "Ru–Cl 3.03 Å", "log10_prefactor": 13.2}, {"step": "RuCl3* → RuCl2* + Cl*", "rev-vdW-DF2": [-0.58, 0.01, 12.2, 12.2, 12.3], "r²SCAN+rVV10": [-0.52, 0.05, 11.8, 11.9, 12.0], "optB88-vdW": [-0.6, 0.01, 12.3, 12.3, 12.3], "RPBE": [-0.74, 0.0, 12.5, 12.5, 12.5], "bonds_at_the_saddle": "Ru–Cl 3.19 Å", "log10_prefactor": 12.4}, {"step": "RuCl2* → RuCl* + Cl*", "rev-vdW-DF2": [-0.54, 0.31, 9.3, 9.9, 10.3], "r²SCAN+rVV10": [-0.35, 0.48, 7.6, 8.5, 9.1], "optB88-vdW": [-0.6, 0.27, 9.8, 10.3, 10.7], "RPBE": [-0.8, 0.27, 9.8, 10.3, 10.6], "bonds_at_the_saddle": "Ru–Cl 3.13 Å", "log10_prefactor": 12.7}, {"step": "RuCl* → Ru* + Cl*", "rev-vdW-DF2": [0.06, 0.56, 6.5, 7.5, 8.3], "r²SCAN+rVV10": [0.13, 0.62, 5.9, 7.0, 7.8], "optB88-vdW": [0.0, 0.53, 6.9, 7.8, 8.5], "RPBE": [0.06, 0.64, 5.6, 6.8, 7.6], "bonds_at_the_saddle": "Ru–Cl 3.09 Å", "log10_prefactor": 12.5}, {"step": "AlH(CH3)2* + Cl* → AlH(CH3)2Cl*", "times": "4", "rev-vdW-DF2": [-0.02, 0.09, 11.1, 11.3, 11.4], "r²SCAN+rVV10": [-0.07, 0.09, 11.1, 11.3, 11.4], "optB88-vdW": [0.02, 0.1, 11.0, 11.2, 11.3], "RPBE": [0.19, 0.23, 9.6, 10.0, 10.3], "bonds_at_the_saddle": "Al–Cl 3.47 Å", "log10_prefactor": 12.0}, {"step": "AlH(CH3)2Cl* → Al(CH3)2Cl* + H*", "times": "4", "rev-vdW-DF2": [0.33, 0.7, 6.2, 7.4, 8.2], "r²SCAN+rVV10": [0.45, 0.82, 4.9, 6.3, 7.3], "optB88-vdW": [0.27, 0.66, 6.6, 7.7, 8.5], "RPBE": [0.2, 0.6, 7.2, 8.2, 9.0], "bonds_at_the_saddle": "Al–H 3.22 Å", "log10_prefactor": 13.5}, {"step": "Al(CH3)2Cl* → Al(CH3)2Cl(g)", "times": "4", "rev-vdW-DF2": [1.77, 1.77, 0.4, 3.6, 5.7], "r²SCAN+rVV10": [1.95, 1.95, -1.5, 2.0, 4.4], "optB88-vdW": [1.79, 1.79, 0.3, 3.4, 5.6], "RPBE": [0.88, 0.88, 9.9, 11.4, 12.4], "log10_prefactor": 19.2}, {"step": "2 H* → H2*", "times": "2", "rev-vdW-DF2": [0.34, 1.19, 0.7, 2.8, 4.3], "r²SCAN+rVV10": [0.15, 1.0, 2.8, 4.5, 5.8], "optB88-vdW": [0.44, 1.35, -1.0, 1.4, 3.2], "RPBE": [0.33, 1.31, -0.6, 1.8, 3.5], "bonds_at_the_saddle": "H–H 1.11 Å", "log10_prefactor": 13.3}, {"step": "H2* → H2(g)", "times": "2", "rev-vdW-DF2": [0.05, 0.05, 11.7, 11.7, 11.6], "r²SCAN+rVV10": [0.04, 0.04, 11.8, 11.7, 11.6], "optB88-vdW": [0.06, 0.06, 11.6, 11.6, 11.5], "RPBE": [-0.01, 0.0, 12.3, 12.1, 12.0], "log10_prefactor": 12.1}, {"step": "Ru* → Ru(s)", "reaction_energy_eV": {"rev-vdW-DF2": -1.54, "r²SCAN+rVV10": -1.83, "optB88-vdW": -1.37, "RPBE": -1.11}}]}]}, "competing_reactions": {"fastest_steps_of_each_reactant_and_ligand": {"RuCl4*": [{"step": "RuCl4* + Al(CH3)2* → Al(CH3)2Cl* + RuCl3*", "rev-vdW-DF2": [-0.76, 0.15, 11.0, 11.3, 11.5], "r²SCAN+rVV10": [-0.66, 0.26, 9.9, 10.3, 10.7], "optB88-vdW": [-0.8, 0.1, 11.6, 11.8, 11.9], "RPBE": [-0.85, 0.36, 8.8, 9.5, 9.9], "bonds_at_the_saddle": "Ru–Cl 2.71 Å, Al–Cl 2.71 Å", "log10_prefactor": 12.6}, {"step": "RuCl4* + Al* → RuCl3* + AlCl*", "note": "Its top is the highest of several saddles.", "rev-vdW-DF2": [-0.12, 0.4, 8.4, 9.2, 9.7], "r²SCAN+rVV10": [0.09, 0.53, 7.1, 8.1, 8.7], "optB88-vdW": [-0.17, 0.37, 8.8, 9.4, 9.9], "RPBE": [-0.24, 0.61, 6.2, 7.3, 8.1], "bonds_at_the_saddle": "Ru–Cl 2.40 Å, Cl–Al 3.25 Å", "log10_prefactor": 12.7}, {"step": "RuCl4* → RuCl3* + Cl*", "values": "as above"}, {"step": "RuCl4* → RuCl4(g)", "rev-vdW-DF2": [6.84, 6.84, -53.9, -41.4, -32.6], "r²SCAN+rVV10": [7.04, 7.04, -56.1, -43.2, -34.1], "optB88-vdW": [6.94, 6.94, -55.0, -42.3, -33.4], "RPBE": [5.5, 5.5, -39.6, -29.6, -22.6], "log10_prefactor": 18.7}], "AlH(CH3)2*": [{"step": "RuCl4* + AlH(CH3)2* → AlH(CH3)2Cl* + RuCl3*", "rev-vdW-DF2": [-0.24, 0.54, 6.9, 7.9, 8.6], "r²SCAN+rVV10": [-0.05, 0.51, 7.1, 8.1, 8.8], "optB88-vdW": [-0.26, 0.46, 7.7, 8.5, 9.2], "RPBE": [-0.29, 0.71, 5.1, 6.4, 7.3], "bonds_at_the_saddle": "Ru–Cl 3.01 Å, Al–Cl 3.71 Å", "log10_prefactor": 12.6}, {"step": "AlH(CH3)2* → AlH(CH3)* + CH3*", "rev-vdW-DF2": [0.5, 0.67, 5.5, 6.7, 7.5], "r²SCAN+rVV10": [0.72, 0.81, 4.0, 5.4, 6.5], "optB88-vdW": [0.45, 0.65, 5.6, 6.8, 7.6], "RPBE": [0.34, 0.69, 5.3, 6.5, 7.4], "bonds_at_the_saddle": "Al–C 2.68 Å", "log10_prefactor": 12.5}, {"step": "AlH(CH3)2* → Al(CH3)2* + H*", "rev-vdW-DF2": [0.85, 1.08, 2.9, 4.8, 6.2], "r²SCAN+rVV10": [1.06, 1.28, 0.8, 3.1, 4.7], "optB88-vdW": [0.81, 1.05, 3.2, 5.1, 6.4], "RPBE": [0.76, 1.0, 3.8, 5.6, 6.8], "bonds_at_the_saddle": "Al–H 3.69 Å", "log10_prefactor": 14.3}, {"step": "AlH(CH3)2* → AlH(CH3)2(g)", "rev-vdW-DF2": [1.99, 1.99, -1.8, 1.7, 4.1], "r²SCAN+rVV10": [2.23, 2.23, -4.4, -0.4, 2.3], "optB88-vdW": [1.97, 1.97, -1.6, 1.9, 4.3], "RPBE": [1.28, 1.28, 5.8, 8.0, 9.5], "log10_prefactor": 19.2}], "CH3*": [{"step": "CH3* → CH2* + H*", "rev-vdW-DF2": [0.78, 1.94, -7.1, -3.8, -1.4], "r²SCAN+rVV10": [1.02, 2.0, -7.7, -4.3, -1.8], "optB88-vdW": [0.7, 2.04, -8.2, -4.7, -2.2], "RPBE": [0.83, 2.09, -8.7, -5.1, -2.5], "bonds_at_the_saddle": "C–H 1.45 Å", "log10_prefactor": 13.3}, {"step": "CH3* → CH3(g)", "rev-vdW-DF2": [2.35, 2.35, -8.4, -4.3, -1.4], "r²SCAN+rVV10": [2.12, 2.12, -5.9, -2.2, 0.3], "optB88-vdW": [2.38, 2.38, -8.7, -4.5, -1.6], "RPBE": [2.03, 2.03, -5.0, -1.5, 1.0], "log10_prefactor": 16.4}]}, "the_precursor_alone": {"about": "One dose and purge of the precursor on the clean face at 400 °C, in rev-vdW-DF2's simulation.", "gases_given_off_less_taken_up_per_nm2": {"Cl2(g)": 12, "RuCl4(g)": -8.4, "AlCl3(g)": 0.18, "RuCl3(g)": 0.031}, "left_on_each_nm2": {"Cl*": 6.7, "AlCl3*": 0.73}, "doubt": "For its gases to leave at 400 °C, the model's crowding has to weaken their binding: Cl2's by at least 3.4 eV. On a real face they may stay, or react in another way.", "one_of_its_routes": "RuCl4(g) → Ru(s) + 2 Cl2(g)", "steps": [{"step": "RuCl4(g) → RuCl4*", "rev-vdW-DF2": [-6.84, 0.0, 3.7, 3.7, 3.6], "r²SCAN+rVV10": [-7.04, 0.0, 3.3, 3.7, 3.6], "optB88-vdW": [-6.94, 0.0, 3.7, 3.7, 3.6], "RPBE": [-5.5, 0.0, 3.7, 3.7, 3.6]}, {"step": "RuCl4* → RuCl3* + Cl*", "values": "as above"}, {"step": "RuCl3* → RuCl2* + Cl*", "values": "as above"}, {"step": "RuCl2* → RuCl* + Cl*", "values": "as above"}, {"step": "RuCl* → Ru* + Cl*", "values": "as above"}, {"step": "2 Cl* → Cl2(g)", "times": "2", "note": "No minimum was found for Cl2*, whose pieces stand for it.", "rev-vdW-DF2": [5.58, 5.58, -44.2, -34.0, -26.8], "r²SCAN+rVV10": [5.79, 5.79, -46.3, -35.7, -28.3], "optB88-vdW": [5.75, 5.75, -46.0, -35.4, -28.1], "RPBE": [5.23, 5.23, -40.5, -30.9, -24.2], "log10_prefactor": 15.1}, {"step": "Ru* → Ru(s)", "values": "as above"}]}, "by_thermodynamics": {"RuCl4": {"reaction": "4/3 RuAl(s) + RuCl4(g) → 4/3 AlCl3(s) + 7/3 Ru(s)", "electronic energy, and free energy at 200, 300 and 400 °C with each gas at 1 bar, in eV": {"rev-vdW-DF2": [-5.93, -4.76, -4.53, -4.3], "r²SCAN+rVV10": [-6.05, -4.88, -4.65, -4.42], "optB88-vdW": [-6.16, -4.99, -4.76, -4.54], "RPBE": [-4.02, -2.85, -2.62, -2.4]}}, "AlH(CH3)2": {"reaction": "2 RuAl(s) + AlH(CH3)2(g) → Ru2Al3(s) + 1/4 C(s) + 7/4 CH4(g)", "electronic energy, and free energy at 200, 300 and 400 °C with each gas at 1 bar, in eV": {"rev-vdW-DF2": [-2.38, -2.33, -2.35, -2.35], "r²SCAN+rVV10": [-2.65, -2.59, -2.61, -2.62], "optB88-vdW": [-2.22, -2.17, -2.18, -2.19], "RPBE": [-2.33, -2.28, -2.3, -2.3]}}}, "decomposition_in_the_gas": {"method": "Single points in Gaussian bases in our DFT code, on PBE0-D3(BJ) structures, for the single steps that a search with the learned potential OrbMol-v2 found likeliest. Saddles have transition-state theory's rates, and bonds that break without one a ceiling, from rejoining at every collision. The rates are for 10 Pa of the vapour in 100 Pa of N2, and are forward ones alone, so less is lost where the products rejoin. Surfaces, chains and routes of several steps aren't counted, and can be far faster. Against 5 measured rates of silanes' and aluminium alkyls' eliminations at high pressure, the rates were off by a mean factor of 18.1 in ωB97M-V, 19.8 in PBE0-D3(BJ) and 86.0 in r²SCAN-D4. As free-energy barriers, in ωB97M-V, 8 differences between them of over 0.2 eV (0.68 on average) were 29% off, and 100% had the right sign. So ωB97M-V missed our pass mark (tenfold, with differences under 50% off and 85% right in sign). No transition metal's rate was checked, nor the slowing at low pressure. These rates aren't in the simulation.", "RuCl4": {"fastest_at_400_°C": "RuCl4 → RuCl3 + Cl", "doubts": ["Some of these results are doubtful; see the notes after them."], "log10 of a ceiling on the calculated channels' forward rate per second at 200, 300 and 400 °C": {"ωB97M-V": [-10.2, -6.2, -3.5], "PBE0-D3(BJ)": [-10.6, -6.5, -3.8], "r²SCAN-D4": [-12.3, -7.9, -4.9], "ωB97M(2)": [-12.5, -8.1, -5.0], "CCSD(T)": [-9.8, -5.9, -3.2]}, "notes_on_the_results": {"doubts": ["The fastest channel, RuCl4 → RuCl3 + Cl, needs a change of spin, so its real rate may be lower by many powers of ten."]}}, "AlH(CH3)2": {"fastest_at_400_°C": "AlH(CH3)2 → AlH(CH3) + CH3", "log10 of a ceiling on the calculated channels' forward rate per second at 200, 300 and 400 °C": {"ωB97M-V": [-20.9, -14.0, -9.5], "PBE0-D3(BJ)": [-19.9, -12.5, -7.8], "r²SCAN-D4": [-18.8, -11.5, -6.9], "ωB97M(2)": [-21.1, -13.9, -9.3], "CCSD(T)": [-20.2, -13.2, -8.7]}, "notes_on_the_results": {"doubts": ["The splitting of Al2H2(CH3)4 or Al3H3(CH3)6 isn't counted as decomposition. In ωB97M-V, under 0.1% of the formula units in 10 Pa are single AlH(CH3)2 at 100 °C, and 99.9% at 400 °C. The total lacks their reactions with each other, and the oligomers' own channels."]}}}}, "simulated_growth": {"about": "Simulated every 25 °C. Growth is the metal's atoms a nm² in the last cycle, and counts from 0.15. It's unlimited, as in chemical vapour deposition, if it's over 30 or if a dose of the precursor by itself still deposits over a quarter as much after 200 to 1,900 s of it, on the shared steps, which lack any traps or routes that this cycle's add. That deposit may then still be changing, by tenfold or more. What one reactant deposits otherwise is named at about that share, and etching is a net loss of the metal. Such rates assume an endless supply of gas. Self-limited growth needn't be saturated, since the cycle may clear the residues that stop a reactant by itself. A window is where growth is self-limited, the metal's share of the deposit is within 9 at.% of the film's, the precursor doesn't go on depositing with its residues, and no foreign solid is named. One is named only if it's favoured at the end of every dose (in unlimited growth, of the precursor's), among the elements and the incomplete set of compounds, nearly all binary, that were calculated. The face also has to hold over one atom a nm² of each of its foreign elements, even if only in whole ligands, so a solid may be favoured within a window too. Of several, the one that gains most for each of its atoms is named, though another may be more stable. Where the cycles swing, and no solid passes that test in all of them, one that passes it in over half of them is named. All four functionals put every checked deposition from a halide, a carbonyl or RuO4 too far uphill, by about half of its enthalpy's mean size, so a lack of growth, or etching, may be false even where they agree.", "doubt": "Any metal from the precursor by itself grows at this compound face's rates, though it would soon cover the face, so such growth may be false. RuCl3 (which is assumed to be as volatile as RuI3) leaves as fast as its vapour pressure in the model allows at 400 to 600 °C in rev-vdW-DF2; 350 to 600 °C in r²SCAN+rVV10; 425 to 650 °C in optB88-vdW. That rate is an upper bound, and the pressure can be several powers of ten off, so any etching, onset or end of growth there is unsure. Each functional takes free RuCl4 at its own lowest spin, with 0 unpaired electrons in rev-vdW-DF2, but 4 in r²SCAN+rVV10. On the face they all began from rev-vdW-DF2's spin, so one that favours another may bind it too weakly, by up to several tenths of an eV. At 50 °C in rev-vdW-DF2; 125 °C in r²SCAN+rVV10 the cycles don't settle, but swing, and their mean is given. Such swings need the model's uniform layer, and may not be real. In rev-vdW-DF2 at 275 to 400 °C a dose converts or removes nearly all of the main solid in the one layer within reach, so with a deeper reach it might go on.", "rev-vdW-DF2": {"outcomes": {"50 °C": "self-limited growth, off the film's composition, with solid AlCl3 favoured", "75 to 150 °C": "self-limited growth, off the film's composition", "175 to 225 °C": "self-limited growth, off the film's composition, with solid C favoured", "250 °C": "growth, off the film's composition, with solid C favoured; the co-reactant by itself, from the clean face, goes on depositing its own metal", "275 °C": "growth, off the film's composition; a dose converts or removes nearly all of the main solid within reach, so the amounts may depend on that assumed depth; the co-reactant by itself, from the clean face, goes on depositing its own metal", "300 to 375 °C": "the cycles deposit an excess of the co-reactant's metal, off the film's composition; a dose converts or removes nearly all of the main solid within reach, so the amounts may depend on that assumed depth; the co-reactant by itself, from the clean face, goes on depositing its own metal", "400 to 475 °C": "unlimited growth, off the film's composition; a dose converts or removes nearly all of the main solid within reach, so the amounts may depend on that assumed depth; the co-reactant by itself, from the clean face, goes on depositing its own metal", "500 to 650 °C": "unlimited growth, off the film's composition; the co-reactant by itself, from the clean face, goes on depositing its own metal"}, "°C": [100, 150, 200, 250, 350, 400], "Ru in a cycle": [3.4, 4.5, 4.4, 4.6, 8.0, 12, 17], "Al in a cycle": [0, 0.026, 1.6, 7.3, 40, 270, 2000], "Ru from the precursor alone": [0, 0, 0.0052, 0.14, 0.86, 2.3, 6.3], "atoms from AlH(CH3)2 alone, in one dose after a long exposure of the clean face": [0, 0, 0.12, 2.1, 27, 250, 2000], "where_the_layer_swings_from_cycle_to_cycle_so_that_the_last_ones'_mean_is_given": "50 °C"}, "r²SCAN+rVV10": {"outcomes": {"50 to 100 °C": "no growth of RuAl", "125 to 150 °C": "self-limited growth, off the film's composition", "175 to 275 °C": "self-limited growth, off the film's composition, with solid C favoured", "300 °C": "growth, off the film's composition, with solid C favoured; the co-reactant by itself, from the clean face, goes on depositing its own metal", "325 °C": "growth, with solid C favoured; the co-reactant by itself, from the clean face, goes on depositing its own metal", "350 °C": "growth, off the film's composition; a dose converts or removes nearly all of the main solid within reach, so the amounts may depend on that assumed depth; the co-reactant by itself, from the clean face, goes on depositing its own metal", "375 to 650 °C": "the cycles deposit an excess of the co-reactant's metal, off the film's composition; a dose converts or removes nearly all of the main solid within reach, so the amounts may depend on that assumed depth; the co-reactant by itself, from the clean face, goes on depositing its own metal"}, "°C": [100, 150, 200, 250, 350, 400], "Ru in a cycle": [0, 4.0, 4.4, 4.8, 5.0, 9.1], "Al in a cycle": [0, 0, 0, 0.32, 1.4, 16, 130], "Ru from the precursor alone": [0, 0, 0, 0, 0.01, 0.14, 0.78], "atoms from AlH(CH3)2 alone, in one dose after a long exposure of the clean face": [0, 0, 0, 0.22, 2.2, 20, 140], "where_the_layer_swings_from_cycle_to_cycle_so_that_the_last_ones'_mean_is_given": "125 °C", "at_100_°C_where_the_cycles_give_no_growth": {"left_on_each_nm2": {"AlH2(CH3)*": 7.5, "H*": 5.2, "RuHCl3*": 2.8, "AlH(CH3)2*": 0.7}, "most_limiting_step": "RuHCl3* + H* → RuCl3* + H2*, in the dose and purge of AlH(CH3)2. Its barrier on the bare face is 1.31 eV. Made ten times faster both ways, it raises the growth a few cycles later from 0.00022 to 0.24, the most of 13 tried that pile up no residue. Over the last 20 of 200 more cycles the mean growth is 0.99 with that haste, and 0.00023 without."}}, "optB88-vdW": {"outcomes": {"50 to 175 °C": "self-limited growth, off the film's composition", "200 to 225 °C": "self-limited growth, off the film's composition, with solid C favoured", "250 °C": "self-limited growth, with solid C favoured", "275 °C": "self-limited growth, off the film's composition, with solid C favoured; a dose converts or removes nearly all of the main solid within reach, so the amounts may depend on that assumed depth", "300 to 325 °C": "growth, off the film's composition; a dose converts or removes nearly all of the main solid within reach, so the amounts may depend on that assumed depth; the co-reactant by itself, from the clean face, goes on depositing its own metal", "350 to 375 °C": "the cycles deposit an excess of the co-reactant's metal, off the film's composition; a dose converts or removes nearly all of the main solid within reach, so the amounts may depend on that assumed depth; the co-reactant by itself, from the clean face, goes on depositing its own metal", "400 to 500 °C": "unlimited growth, off the film's composition; a dose converts or removes nearly all of the main solid within reach, so the amounts may depend on that assumed depth; the co-reactant by itself, from the clean face, goes on depositing its own metal", "525 to 650 °C": "unlimited growth, off the film's composition; the co-reactant by itself, from the clean face, goes on depositing its own metal"}, "°C": [100, 150, 200, 250, 350, 400], "Ru in a cycle": [3.4, 4.5, 4.3, 4.5, 6.0, 9.5, 16], "Al in a cycle": [0, 0.068, 0.71, 5.1, 17, 48, 240], "Ru from the precursor alone": [0, 0, 0.0058, 0.14, 1.1, 2.1, 5.0], "atoms from AlH(CH3)2 alone, in one dose after a long exposure of the clean face": [0, 0, 0.017, 0.13, 3.6, 28, 200]}, "RPBE": {"outcomes": {"50 to 200 °C": "self-limited growth, off the film's composition", "225 °C": "growth; the co-reactant by itself, from the clean face, goes on depositing its own metal", "250 °C": "growth, off the film's composition; the co-reactant by itself, from the clean face, goes on depositing its own metal", "275 to 325 °C": "growth, off the film's composition; a dose converts or removes nearly all of the main solid within reach, so the amounts may depend on that assumed depth; the co-reactant by itself, from the clean face, goes on depositing its own metal", "350 to 450 °C": "the cycles deposit an excess of the co-reactant's metal, off the film's composition; a dose converts or removes nearly all of the main solid within reach, so the amounts may depend on that assumed depth; the co-reactant by itself, from the clean face, goes on depositing its own metal", "475 to 525 °C": "unlimited growth, off the film's composition; a dose converts or removes nearly all of the main solid within reach, so the amounts may depend on that assumed depth; the co-reactant by itself, from the clean face, goes on depositing its own metal", "550 to 650 °C": "unlimited growth, off the film's composition; the co-reactant by itself, from the clean face, goes on depositing its own metal"}, "°C": [100, 150, 200, 250, 350, 400], "Ru in a cycle": [3.6, 3.9, 2.4, 1.9, 3.1, 6.6, 8.7], "Al in a cycle": [0, 0, 0.32, 2.9, 10, 65, 430], "Ru from the precursor alone": [0, 0, 0.15, 0.036, -0.011, 0, 0.1], "atoms from AlH(CH3)2 alone, in one dose after a long exposure of the clean face": [0, 0, 0.096, 1.3, 6.5, 62, 430]}, "rev-vdW-DF2, if every adsorbate crowds every other": {"50 °C": "no growth of RuAl, with solid AlCl3 favoured", "75 to 225 °C": "no growth of RuAl", "250 to 650 °C": "unlimited growth, off the film's composition; the co-reactant by itself, from the clean face, goes on depositing its own metal"}, "rev-vdW-DF2, if a metal atom can join or leave the film with one halogen, as at a kink": {"50 °C": "self-limited growth, off the film's composition, with solid AlCl3 favoured", "75 to 150 °C": "self-limited growth, off the film's composition", "175 to 225 °C": "self-limited growth, off the film's composition, with solid C favoured", "250 °C": "growth, off the film's composition, with solid C favoured; the co-reactant by itself, from the clean face, goes on depositing its own metal", "275 °C": "growth, off the film's composition; a dose converts or removes nearly all of the main solid within reach, so the amounts may depend on that assumed depth; the co-reactant by itself, from the clean face, goes on depositing its own metal", "300 to 350 °C": "the cycles deposit an excess of the co-reactant's metal, off the film's composition; a dose converts or removes nearly all of the main solid within reach, so the amounts may depend on that assumed depth; the co-reactant by itself, from the clean face, goes on depositing its own metal", "375 to 450 °C": "unlimited growth, off the film's composition; a dose converts or removes nearly all of the main solid within reach, so the amounts may depend on that assumed depth; the co-reactant by itself, from the clean face, goes on depositing its own metal", "475 to 650 °C": "unlimited growth, off the film's composition; the co-reactant by itself, from the clean face, goes on depositing its own metal"}}, "one_simulated_cycle": {"about": "Cycle 58 of rev-vdW-DF2's simulation at 150 °C, on each nm². Only the largest amounts are given.", "doses": [{"dose": "RuCl4", "gases_given_off_less_taken_up": {"HCl(g)": 2.8, "RuCl4(g)": -1.8, "[RuCl4]2(g)": -1.4, "CH3(g)": 1.4, "H2(g)": 0.76, "Al(CH3)Cl2(g)": 0.56, "Cl2(g)": 0.39}, "left_after_its_purge": {"H*": 9.2, "AlH2(CH3)*": 8.0, "RuCl4*": 3.7, "AlHCl2*": 0.13, "AlCl3*": 0.091, "AlH(CH3)Cl*": 0.061}, "change_in_solids": {"Ru(s)": 0.82}}, {"dose": "AlH(CH3)2", "gases_given_off_less_taken_up": {"Al(CH3)2Cl(g)": 13, "[AlH(CH3)2]2(g)": -6.3, "H2(g)": 4.5, "AlH(CH3)2(g)": -1.1, "[AlH(CH3)2]3(g)": -0.071, "AlH(CH3)Cl(g)": 0.057, "AlH2(CH3)(g)": 0.019}, "left_after_its_purge": {"H*": 12, "AlH2(CH3)*": 8.9, "Cl*": 2.3, "CH3*": 1.4, "AlH2Cl*": 0.43}, "change_in_solids": {"Ru(s)": 3.7, "RuAl(s)": 0.025}}]}, "simulated_window_up_to_400_°C": {"rev-vdW-DF2": "none", "r²SCAN+rVV10": "none", "optB88-vdW": "none", "RPBE": "none", "agreement": "No functional has one.", "rev-vdW-DF2, if every adsorbate crowds every other": "none", "rev-vdW-DF2, if the steps whose tops weren't found have no barrier": "none", "rev-vdW-DF2, if a metal atom can join or leave the film with one halogen, as at a kink": "none", "self-limited growth, without the window's other conditions": {"rev-vdW-DF2": "50 to 225 °C", "r²SCAN+rVV10": "125 to 275 °C", "optB88-vdW": "50 to 275 °C", "RPBE": "50 to 200 °C"}}}